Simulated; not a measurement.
{"formula": "VMnFeSi", "space_group": "F-43m", "property": "surface energy and work function", "of": {"face": "(1 0 0)", "terminations": ["VSi, with MnFe at 1.40 Å beneath it as cut", "MnFe, with VSi at 1.39 Å beneath it as cut"]}, "method": {"name": "r²SCAN on a slab", "program": "dft", "known_error": "In our r²SCAN tests, work functions were 0.2 eV too low on average and up to 0.7 (37 faces of 16 crystals), and five elements' mean surface energies within 21% of measurement; compounds' are untested."}, "notes": ["The slab has no spin, so any moment that Mn or Fe would take up at the face is left out.", "The surface stress is rough: in our test on one face of a metal, it went from 0.8 to 1.9 N/m with the mesh and the thickness.", "The cut breaks 12.8 Fe–Si (2.42 Å), 12.8 Mn–Fe (2.79 Å), 12.8 Mn–Si (2.42 Å), 12.8 V–Fe (2.42 Å), 12.8 V–Mn (2.42 Å) and 12.8 V–Si (2.79 Å) bonds per nm², for the two new faces together.", "The slab's two sides differ, so its energy and stress are their means, and any pair of numbers is in the order of the terminations.", "The slab is bare and stoichiometric. A learned potential (PET-OMat) chose its cut and starting positions, from which r²SCAN relaxed it, with its middle held. A reconstruction may have been missed, and no other thickness was tried."], "caution": "The crystal's structure or ground state is in some doubt; see the notes after the results.", "values": {"mean_surface_energy_J_per_m2": 3.92, "work_function_eV": [3.84, 4.06], "mean_tensile_surface_stress_averaged_over_directions_N_per_m": 4.4, "outer_atoms_move_out_from_slab_middle_A": [{"V": 0.0, "Si": -0.01}, {"Mn": -0.06, "Fe": -0.15}]}, "structure": {"cell": {"a": 5.581}, "sites": [["V", "4a", 0, 0, 0], ["Mn", "4c", 0.25, 0.25, 0.25], ["Fe", "4d", 0.75, 0.75, 0.75], ["Si", "4b", 0.5, 0.5, 0.5]], "relaxed_in": "r²SCAN", "starting_structure": "a calculated one from the Open Quantum Materials Database", "slab": {"atoms": 24, "thickness_A": 16.7, "surface_cell": {"a": 3.95, "b": 3.95, "gamma": 90.0}}}, "ground_state": {"method": "r²SCAN", "program": "dft", "energy_above_hull_meV_per_atom": 0, "magnetic_order": "none"}, "notes_on_the_results": {"notes": ["The remaining notes are on the crystal's structure and ground state.", "The ground state's bands, in r²SCAN, touch or overlap only slightly, and that functional can close a real gap."]}, "run_times": {"this_property": ["The learned potential PET-OMat, first guess at the structure, which DFT may not use (4 atoms): 9 s on 4 vCPUs (AMD EPYC).", "The learned potential PET-OMat, screening and relaxations of candidate slabs, 3 runs (at most 112 atoms): from 21 s (1 face) to 39 s (7 faces) on 16 vCPUs (Intel Xeon), summing to 86 s.", "r²SCAN relaxation in a fixed cell, 3 runs (cell with vacuum): from 21 s (20 atoms, 100 k-points, 6 steps) to 79 s (24 atoms, 100 k-points, 6 steps) on 16 vCPUs, summing to 2.0 min.", "r²SCAN single point, 3 runs (cell with vacuum): from 25 s (20 atoms, 196 k-points) to 70 s (28 atoms, 140 k-points) on 16 vCPUs, summing to 2.1 min.", "r²SCAN single point, 3 runs (4 atoms): from 31 s (4,116 k-points) to 60 s (4,620 k-points) on 4 vCPUs (AMD EPYC), summing to 2.1 min.", "Together these used 98 vCPU-minutes.", "These runs were for 3 cuts of its faces together."]}}